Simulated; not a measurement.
{"series": "CH3NC(CH3)NC* → CH3CNCH3* + CN*, on the clean faces of conductors", "what_changes": "the face", "about": "These values are gathered from the members' own records, and the series may have further members that aren't given here. A pair of members is compared in the methods that have both. The methods disagree on it if two put it in opposite orders, each by more than any stated margin, and it's otherwise too close to tell if one is within that margin. Signs are counted likewise. A percentage is null where the mean size is within the margin. Agreement between methods doesn't show that they're right.", "quantities": [{"quantity": "the reaction's energy, in eV", "methods_and_checks": ["Plane-wave PAW DFT. rev-vdW-DF2 made the structures and vibrations, from starts that learned potentials proposed, and r²SCAN+rVV10, optB88-vdW and RPBE are single points on those structures. optB88-vdW is close kin to rev-vdW-DF2, so their agreement shows little, and RPBE has no dispersion, so it binds large fragments too weakly. A star marks what is adsorbed. Each fragment is alone in its cell on a clean face, where a film that grows is crowded and rough. Energies are electronic, with no zero-point energy unless they say so. Against 9 binding energies of H, O and small molecules on Ru, Rh and Ir, derived from measurements, the mean absolute error was 0.33 eV (29% of the mean size) in rev-vdW-DF2, 0.49 (43%) in r²SCAN+rVV10, 0.33 (29%) in optB88-vdW and 0.29 (25%) in RPBE. In rev-vdW-DF2, all of them were too strong. RPBE's error is mostly that of NH₃ and two alkanes, which it binds too weakly or not at all. In rev-vdW-DF2, 7 differences between them of over 0.2 eV (0.61 on average) were 25% off, and 100% had the right sign. So rev-vdW-DF2 missed our pass mark (0.2 eV and 25%, with differences under 50% off and 85% right in sign). Trends between faces are barely tested. No measured case had a halogen, a precursor or a large ligand, or was on Mo or a compound."], "members": [{"member": "Cu(111)", "rev-vdW-DF2": 0.32, "r²SCAN+rVV10": 0.16, "optB88-vdW": 0.26, "RPBE": 0.35}, {"member": "NiAl(110)", "rev-vdW-DF2": 0.1, "r²SCAN+rVV10": -0.23, "optB88-vdW": 0.13, "RPBE": 0.54}, {"member": "RhAl(110)", "rev-vdW-DF2": -0.07, "r²SCAN+rVV10": -0.31, "optB88-vdW": -0.05, "RPBE": 0.23}], "agreement": {"margin": 0.05, "all methods but RPBE": {"on_each_member's_sign": {"agree": 1, "disagree": 1, "too_close_to_tell": 1}, "on_each_pair's_order": {"agree": 3, "disagree": 0}}, "all methods": {"on_each_member's_sign": {"agree": 1, "disagree": 2}, "on_each_pair's_order": {"agree": 2, "disagree": 1}}, "r²SCAN+rVV10 against rev-vdW-DF2": {"on_each_member's_sign": {"agree": 2, "disagree": 1}, "on_each_pair's_order": {"agree": 3, "disagree": 0}, "mean_difference": -0.243, "mean_absolute_difference_as_percent_of_the_mean_size": 149.0, "mean_absolute_difference_in_changes_between_members_as_percent_of_their_mean_size": 43.6}, "optB88-vdW against rev-vdW-DF2": {"on_each_member's_sign": {"agree": 2, "disagree": 0, "too_close_to_tell": 1}, "on_each_pair's_order": {"agree": 3, "disagree": 0}, "mean_difference": -0.00333, "mean_absolute_difference_as_percent_of_the_mean_size": 22.4, "mean_absolute_difference_in_changes_between_members_as_percent_of_their_mean_size": 23.1}, "RPBE against rev-vdW-DF2": {"on_each_member's_sign": {"agree": 2, "disagree": 1}, "on_each_pair's_order": {"agree": 2, "disagree": 1}, "mean_difference": 0.257, "mean_absolute_difference_as_percent_of_the_mean_size": 157.1, "mean_absolute_difference_in_changes_between_members_as_percent_of_their_mean_size": 105.1}}}, {"quantity": "the barrier, as the rise from the reactants to the highest of them, the top and the products, in eV", "methods_and_checks": ["Plane-wave PAW DFT. rev-vdW-DF2 made the structures and vibrations, from starts that learned potentials proposed, and r²SCAN+rVV10, optB88-vdW and RPBE are single points on those structures. optB88-vdW is close kin to rev-vdW-DF2, so their agreement shows little, and RPBE has no dispersion, so it binds large fragments too weakly. A star marks what is adsorbed. Each fragment is alone in its cell on a clean face, where a film that grows is crowded and rough. Energies are electronic, with no zero-point energy unless they say so. Against 15 barriers of small molecules on Ru, Rh, Ir and NiAl, derived from measurements (three are those of functionals that match molecular beams, one of them RPBE), the mean absolute error was 0.41 eV (46% of the mean size) in rev-vdW-DF2, 0.50 (55%) in r²SCAN+rVV10, 0.35 (39%) in optB88-vdW and 0.16 (18%) in RPBE. On average rev-vdW-DF2 put the 7 from the gas 0.56 eV (77%) too low, the 5 splittings on the surface 0.29 eV (31%) too low and the 3 recombinations 0.28 eV (22%) too high. In rev-vdW-DF2, 29 differences between them of over 0.2 eV (0.87 on average) were 58% off, and 86% had the right sign. So rev-vdW-DF2 missed our pass mark (0.2 eV and 25%, with differences under 50% off and 85% right in sign). RPBE met it. Trends between faces are barely tested. No measured case had a halogen, a precursor or a large ligand, or was on Mo or a silicide."], "members": [{"member": "Cu(111)", "rev-vdW-DF2": 1.36, "r²SCAN+rVV10": 1.32, "optB88-vdW": 1.34, "RPBE": 1.6}, {"member": "NiAl(110)", "rev-vdW-DF2": 0.74, "r²SCAN+rVV10": 0.6, "optB88-vdW": 0.75, "RPBE": 1.16}, {"member": "RhAl(110)", "note": "The minimum just after the top lies 0.22 eV below the products apart, so the way back from there is that much higher.", "rev-vdW-DF2": 0.78, "r²SCAN+rVV10": 0.64, "optB88-vdW": 0.82, "RPBE": 1.27}], "agreement": {"margin": 0.05, "all methods but RPBE": {"on_each_member's_sign": {"agree": 3, "disagree": 0}, "on_each_pair's_order": {"agree": 2, "disagree": 0, "too_close_to_tell": 1}}, "all methods": {"on_each_member's_sign": {"agree": 3, "disagree": 0}, "on_each_pair's_order": {"agree": 2, "disagree": 0, "too_close_to_tell": 1}}, "r²SCAN+rVV10 against rev-vdW-DF2": {"on_each_member's_sign": {"agree": 3, "disagree": 0}, "on_each_pair's_order": {"agree": 2, "disagree": 0, "too_close_to_tell": 1}, "mean_difference": -0.107, "mean_absolute_difference_as_percent_of_the_mean_size": 11.1, "mean_absolute_difference_in_changes_between_members_as_percent_of_their_mean_size": 16.1}, "optB88-vdW against rev-vdW-DF2": {"on_each_member's_sign": {"agree": 3, "disagree": 0}, "on_each_pair's_order": {"agree": 2, "disagree": 0, "too_close_to_tell": 1}, "mean_difference": 0.01, "mean_absolute_difference_as_percent_of_the_mean_size": 2.4, "mean_absolute_difference_in_changes_between_members_as_percent_of_their_mean_size": 9.7}, "RPBE against rev-vdW-DF2": {"on_each_member's_sign": {"agree": 3, "disagree": 0}, "on_each_pair's_order": {"agree": 2, "disagree": 0, "too_close_to_tell": 1}, "mean_difference": 0.383, "mean_absolute_difference_as_percent_of_the_mean_size": 39.9, "mean_absolute_difference_in_changes_between_members_as_percent_of_their_mean_size": 40.3}}}]}